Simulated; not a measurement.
{"formula": "C8H8INO4S", "space_group": "P-1", "property": "refractive index and optical absorption", "method": {"name": "r²SCAN+rVV10 by independent particles, moved to HSE06's gap, without excitons, local fields, phonons or spin–orbit coupling", "program": "dft", "known_error": "In our tests on three crystals of molecules or rare-gas atoms the refractive index was 6 to 9% too high, partly because their relaxed cells are denser than the measured ones."}, "notes": ["Local fields, which are strong in a molecule or a molecular ion, would lower the index most along its bonds, and can halve the birefringence, though they hardly changed a carbonate's. If p, d or f levels of I form a band edge, spin–orbit coupling mixes them, which can brighten a weak or forbidden transition, though not one that parity forbids, and can shrink the spread between polarisations.", "The onsets rest on HSE06's gap, which is too narrow in such crystals, and leave out excitons, which lower a real edge and so take back much of that error, or reverse it. In our two tests, that gap lay 0.3 and 0.4 eV above the measured edge of absorption.", "Coordinates of k are in the reciprocal axes of the conventional cell.", "The remaining notes are on the crystal's structure and ground state.", "In a crystal of molecules, the gap in r²SCAN+rVV10 was typically 35 to 45% narrower than by G₀W₀ in our tests."], "caution": "Some of these results are doubtful; see the notes after them.", "structure": {"cell": {"a": 5.474, "b": 7.95, "c": 11.859, "alpha": 82.61, "beta": 84.59, "gamma": 89.27}, "sites": [["C", "2i", 0.0028, 0.1203, 0.1439], ["C", "2i", 0.0473, 0.2155, 0.7556], ["C", "2i", 0.1402, 0.8297, 0.1578], ["C", "2i", 0.1421, 0.204, 0.4217], ["C", "2i", 0.1656, 0.9978, 0.1088], ["C", "2i", 0.1882, 0.9248, 0.7724], ["C", "2i", 0.2122, 0.0917, 0.722], ["C", "2i", 0.2688, 0.3571, 0.3537], ["H", "2i", 0.024, 0.2509, 0.105], ["H", "2i", 0.1867, 0.9634, 0.4595], ["H", "2i", 0.1825, 0.5698, 0.4391], ["H", "2i", 0.3162, 0.8299, 0.7455], ["H", "2i", 0.3108, 0.0335, 0.0419], ["H", "2i", 0.2835, 0.3368, 0.2638], ["H", "2i", 0.3596, 0.1283, 0.6564], ["H", "2i", 0.4552, 0.3622, 0.3783], ["O", "2i", 0.0617, 0.792, 0.5253], ["O", "2i", 0.1304, 0.5376, 0.7714], ["O", "2i", 0.2746, 0.0664, 0.4162], ["O", "2i", 0.2962, 0.4125, 0.5987], ["N", "2i", 0.1537, 0.518, 0.3674], ["S", "2i", 0.1, 0.4259, 0.6875], ["I", "2i", 0.3932, 0.6571, 0.0934]], "relaxed_in": "r²SCAN+rVV10", "starting_structure": "a measured one from the Crystallography Open Database"}, "values": {"refractive_index_at_long_wavelengths": 1.79, "electronic_permittivity": 3.21, "refractive_index_at_589_nm": 1.84, "refractive_index_at_589_nm_by_polarisation": {"at 39° from c": 1.6, "at 50° from b": 1.86, "at 44° from b": 2.02}, "birefringence_at_long_wavelengths": 0.374, "birefringence_at_589_nm": 0.421, "abbe_number": 24, "onset_of_direct_absorption_at_1_per_μm_eV": 4.5, "onset_above_band_gap_eV": 0.04, "onset_of_direct_absorption_at_10_per_μm_eV": 4.58, "direct_absorption_at_589_nm_per_μm": 0, "efficiency_of_an_ideal_solar_cell_0.5_μm_thick_by_direct_absorption_percent": 0.0}, "ground_state": {"method": "r²SCAN+rVV10", "program": "dft", "energy_above_hull_meV_per_atom": 259, "magnetic_order": "none"}, "notes_on_the_results": {"notes": ["Every transition is moved up by 0.74 eV, which makes the least direct gap 4.47 eV, as in HSE06. That is also its band gap, to within 0.02 eV.", "The transition across r²SCAN+rVV10's least direct gap, at the zone-boundary point k = (0.5, 0, 0), is forbidden or nearly so: its Kane energy 2|p|²/m is under 0.01 eV. The first transition at that point whose mean Kane energy is 1 eV or more lies 0.15 eV higher.", "Some polarisation reaches 1 per μm at 4.48 eV, and at 4.70 eV all of them do, a spread of 0.22 eV. The first polarisation lies at 46° from a and the last at 32° from c, 87° apart.", "Up to 11 eV, the mean ε₂, smoothed by 0.1 eV, has peaks of 2.7 at 4.7 eV, 3.2 at 5.3 eV and 2.5 at 8.2 eV.", "Spin–orbit coupling, which is left out, narrows the least direct gap by 0.10 eV, and may move the onsets by as much.", "The remaining notes are on the crystal's structure and ground state.", "Its volume ends 6% smaller than in the measured structure from which it began. The calculation leaves out thermal and zero-point expansion."]}, "run_times": {"this_property": ["HSE06 single point with band energies (46 atoms, 12 k-points, bands at 4 k-points): 37 s on 16 vCPUs (Intel Xeon).", "r²SCAN+rVV10 single point with independent-particle optics (46 atoms, 36 k-points, 18-point k-mesh for the optics, 211 bands, k·p interpolation between the k-points): 57 s on 16 vCPUs (Intel Xeon).", "r²SCAN+rVV10 single point with independent-particle optics (46 atoms, 36 k-points, 1 k-point for the optics, 73 empty bands): 41 s on 16 vCPUs (Intel Xeon).", "Together these used 36 vCPU-minutes."]}}